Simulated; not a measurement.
{"material": "amorphous SiO₂/largely crystalline HfO₂ with an oxide layer of 50% Dy and 50% Ti", "family": "dipole layers between amorphous silica and largely crystalline hafnia", "design": {"dopant": "Dy", "codopant": "Ti", "share": 50}, "added_cations_1e14_per_cm2": {"Dy": 3.63, "Ti": 3.63}, "method": "Learned potentials made this structure. NEP89 quenched the two films, and PET-MAD relaxed them, and then, with every mass set to 25 u, melted the middle of the stack at 5000 K, held it at 3200 K for 4.5 ps, cooled it to 1400 K in 9 ps and then to 100 K, and relaxed it. r²SCAN in our DFT code at 500 eV (PAW, Γ point, dipole correction) then relaxed it for up to 12 steps, towards 0.12 eV/Å. Atoms tagged 0 stayed where the potentials put them, and those tagged 2 moved as one body. The undoped stacks' and crystalline oxides' values were calculated beforehand in our DFT code, with the same PAW files. A threshold shift is the vacuum step of a blank, which is the same stack with a layer of HfO₂, less this stack's. The learned potential is poor for open 4f shells, so it melted Y in place of Dy, and only the DFT relaxation tells the two apart. There Dy is trivalent, with its 4f electrons held in the core, so their levels are left out of the gap.", "check_against_measurements": "This method missed its check: for six elements, differences between mean shifts were 0.32 V off, where 0.25 was allowed and predicting no change gives 0.44. That supports a large change's direction, and not its size. The other quantities are unchecked. Measured with Dy alone, in other stacks: about −0.25 V from a 1 nm cap, of which an unknown share reached the interface (Van Elshocht et al., Journal of Vacuum Science and Technology B 27, 209, 2009). Measured with Ti alone, in other stacks: about +0.25 V for 1 nm of its oxide (Maeng et al., Applied Physics Letters 96, 082905, 2010).", "limits": "There is no silicon channel, gate metal or fixed charge, and the layer was put at the interface by hand. The potentials have no explicit long-range electrostatics. PET-MAD's energies favour large dipoles more than r²SCAN's do, so it probably exaggerates differences between layers. The slab's free faces can set its gap. The melt's height is fixed by an assumed volume for each oxide, which the added thickness mostly repeats.", "note": "This is one small glass. Its step scatters from glass to glass by 0.6 to 1.2 V, depending on the layer, so only the mean of many is a prediction. A state's shares are as our DFT code divides it among the atoms, and another division would give other shares.", "caution": "Some of these results are doubtful; see the notes after them.", "zero_of_the_shifts": "The blank only adds HfO₂ to HfO₂, which should shift nothing, yet its vacuum step lies 0.26 ± 0.05 V from that of the stack with no layer, for an unknown cause. So the zero of these shifts is unsure by about that much, and those from the blank were mostly more negative than the measured ones. This layer's mean shift is negative from the blank and positive from the stack with no layer, so the calculation doesn't show which way it moves a threshold.", "threshold_shift_of_all_cells_V": {"mean": -0.219, "standard_error": 0.068, "cells": 127, "mean_from_the_stack_with_no_layer": 0.053}, "r2SCAN": {"vacuum_step_hafnia_less_silica_eV": -0.989, "slab_gap_eV": 3.378, "highest_filled_state_shares": {"O": 0.95, "Si": 0.0, "Hf": 0.03, "Ti": 0.02, "Dy": 0.01}, "lowest_empty_state_shares": {"O": 0.17, "Si": 0.01, "Hf": 0.0, "Ti": 0.8, "Dy": 0.01}, "threshold_shift_V": -0.638, "largest_force_left_eV_per_angstrom": 0.41, "dopants": {"Dy": {"effective_coordination_number": 6.5, "oxygen_bond_angstrom": 2.322, "share_of_its_oxygens_on_Si": 0.3, "share_of_its_oxygens_on_Hf": 0.65}, "Ti": {"effective_coordination_number": 4.36, "oxygen_bond_angstrom": 1.865, "share_of_its_oxygens_on_Si": 0.38, "share_of_its_oxygens_on_Hf": 0.31}}, "Si_O_Si_bridges": 43, "oxygens_on_one_Si": 10, "O_O_bonds": 0}, "structure_from_the_learned_potentials": {"cell_angstrom": [10.5, 10.5, 29.0], "elements": "O O O Si O Si Si Si O O O O O O Si O Si Si O O O O O O Si O Si O O Si Si Si O Si O O O Si Si O O O O O O O O Si O O O Si O Si O O O O O O Si O Si O Si O Si O Si O Si O O O O O O O Hf O O O O O O Hf Hf Hf O Hf O Hf O O Hf O O O O O O O O O O Hf O O Hf O O O O Hf O Hf Hf O O O O Hf O Hf O O Hf O O O Hf Hf O O Hf Hf Hf Hf O Hf Hf O O Hf Ti Ti O Ti O O O O O O Ti O Dy O O Dy O Dy O Dy O O", "tags": "1010001111111110011110001100010101011111001110111010111000000010011100001121121121221222111112221212112112221122111122222121122111112122222122211111111111111111111111", "positions_angstrom": [[7.258, 9.926, 14.576], [4.009, 0.845, 5.708], [7.959, 0.813, 10.345], [4.506, 9.771, 5.822], [3.148, 3.468, 6.175], [2.521, 4.906, 6.771], [3.345, 4.904, 9.714], [8.937, 1.956, 9.769], [7.03, 9.463, 11.917], [10.363, 1.729, 13.277], [3.728, 9.1, 17.123], [8.566, 6.57, 16.173], [2.205, 5.737, 10.468], [8.624, 7.68, 13.995], [4.934, 2.371, 12.473], [4.399, 2.02, 8.068], [7.486, 9.611, 6.014], [4.068, 2.088, 9.683], [3.551, 1.511, 12.651], [3.305, 0.72, 10.106], [5.685, 7.416, 11.286], [7.993, 0.663, 5.872], [10.472, 0.589, 6.257], [8.596, 8.468, 5.6], [5.591, 9.034, 11.287], [7.461, 5.798, 9.883], [9.773, 7.464, 6.155], [3.448, 8.718, 5.111], [9.188, 4.302, 8.285], [3.147, 0.296, 11.668], [3.411, 1.947, 6.77], [8.793, 4.858, 9.784], [0.634, 7.739, 5.266], [8.305, 9.906, 11.042], [2.069, 1.305, 7.428], [1.037, 7.039, 12.414], [10.034, 5.633, 10.516], [9.164, 6.283, 14.639], [0.176, 0.934, 11.906], [8.448, 3.384, 10.388], [2.666, 6.396, 6.063], [0.243, 10.16, 8.653], [8.857, 8.839, 9.934], [3.053, 3.334, 9.94], [9.547, 10.187, 12.09], [9.349, 5.873, 6.083], [5.698, 9.715, 9.801], [0.869, 6.548, 10.896], [0.812, 7.901, 9.992], [8.902, 1.745, 8.151], [5.235, 2.319, 10.831], [9.834, 4.478, 6.796], [4.864, 5.263, 10.153], [6.657, 0.962, 14.668], [10.392, 1.7, 10.511], [1.863, 9.152, 6.951], [10.144, 7.732, 7.732], [6.03, 9.548, 5.241], [9.42, 3.087, 5.991], [0.948, 4.583, 6.945], [9.185, 1.55, 6.551], [3.348, 5.159, 8.129], [5.961, 6.433, 10.015], [7.209, 9.273, 7.577], [2.166, 7.961, 5.837], [6.085, 1.524, 13.248], [10.243, 8.659, 9.071], [1.052, 3.528, 15.139], [1.078, 0.036, 7.313], [4.611, 9.432, 7.42], [5.838, 8.989, 8.375], [5.655, 7.423, 8.763], [3.124, 0.684, 19.281], [1.261, 9.178, 14.523], [1.746, 4.24, 23.836], [5.611, 2.476, 18.181], [5.738, 9.786, 18.316], [4.184, 0.731, 23.886], [2.012, 9.539, 19.805], [8.226, 3.899, 19.65], [1.781, 2.493, 21.88], [0.864, 5.727, 18.243], [1.744, 0.74, 23.833], [6.997, 7.734, 23.837], [0.652, 0.712, 20.209], [5.622, 4.234, 22.363], [0.374, 4.237, 22.361], [8.29, 5.983, 23.461], [0.519, 4.043, 20.271], [6.806, 2.432, 19.779], [6.224, 7.855, 16.567], [1.662, 2.247, 16.42], [3.643, 6.14, 18.169], [4.187, 4.233, 23.887], [5.622, 0.732, 22.364], [9.435, 0.736, 23.889], [5.848, 0.75, 20.387], [1.783, 9.485, 21.879], [8.066, 1.036, 19.167], [9.438, 4.235, 23.886], [8.03, 1.81, 14.918], [0.788, 7.753, 20.128], [9.753, 2.488, 22.071], [3.058, 4.24, 19.825], [8.851, 9.071, 19.02], [8.288, 9.483, 23.462], [9.758, 9.488, 22.073], [4.505, 2.483, 22.073], [7.131, 9.697, 19.733], [10.446, 1.174, 16.005], [7.032, 5.986, 21.878], [9.756, 5.985, 22.067], [3.353, 8.032, 19.707], [4.925, 7.775, 18.155], [6.205, 7.684, 19.945], [9.906, 4.345, 18.573], [8.287, 2.485, 23.464], [4.507, 9.482, 22.071], [7.033, 9.479, 21.88], [6.997, 4.237, 23.834], [1.746, 7.734, 23.83], [4.454, 4.257, 18.27], [1.783, 5.982, 21.874], [7.195, 5.766, 19.78], [1.599, 7.562, 16.338], [4.507, 5.983, 22.071], [0.371, 0.738, 22.363], [9.036, 3.757, 16.764], [0.565, 2.5, 18.188], [5.722, 4.267, 20.212], [4.453, 0.728, 17.478], [1.956, 2.465, 19.72], [9.438, 7.733, 23.883], [1.042, 9.558, 17.945], [0.374, 7.734, 22.358], [5.625, 7.732, 22.364], [3.038, 5.982, 23.459], [3.037, 2.484, 23.462], [4.187, 7.732, 23.887], [2.189, 6.178, 19.675], [3.038, 9.481, 23.461], [7.03, 2.483, 21.881], [6.994, 0.734, 23.834], [9.632, 3.073, 14.886], [7.61, 8.343, 15.577], [1.57, 7.246, 14.208], [8.883, 6.15, 18.874], [4.525, 5.149, 14.444], [3.17, 6.421, 14.262], [4.192, 9.549, 11.948], [0.244, 6.131, 14.708], [1.559, 0.087, 11.9], [4.69, 3.82, 13.123], [6.085, 5.9, 14.483], [2.056, 9.25, 16.344], [9.063, 9.21, 16.384], [9.789, 0.453, 18.11], [4.747, 4.363, 16.13], [6.154, 5.632, 18.075], [9.709, 10.208, 14.456], [2.817, 0.669, 16.129], [7.026, 4.879, 16.165], [3.104, 2.748, 17.776], [10.127, 7.619, 17.851], [5.588, 1.017, 15.86], [8.637, 4.771, 14.266]]}, "structure_after_r2SCAN": {"cell_angstrom": [10.5, 10.5, 29.0], "elements": "O O O Si O Si Si Si O O O O O O Si O Si Si O O O O O O Si O Si O O Si Si Si O Si O O O Si Si O O O O O O O O Si O O O Si O Si O O O O O O Si O Si O Si O Si O Si O Si O O O O O O O Hf O O O O O O Hf Hf Hf O Hf O Hf O O Hf O O O O O O O O O O Hf O O Hf O O O O Hf O Hf Hf O O O O Hf O Hf O O Hf O O O Hf Hf O O Hf Hf Hf Hf O Hf Hf O O Hf Ti Ti O Ti O O O O O O Ti O Dy O O Dy O Dy O Dy O O", "tags": "1010001111111110011110001100010101011111001110111010111000000010011100001121121121221222111112221212112112221122111122222121122111112122222122211111111111111111111111", "positions_angstrom": [[7.986, 10.166, 14.48], [4.009, 0.845, 5.708], [8.038, 0.794, 10.377], [4.506, 9.771, 5.822], [3.148, 3.468, 6.175], [2.521, 4.906, 6.771], [3.367, 4.881, 9.711], [8.966, 1.951, 9.756], [7.124, 9.394, 11.919], [10.4, 1.658, 13.113], [4.242, 9.016, 16.969], [8.768, 6.514, 15.949], [2.201, 5.707, 10.42], [9.069, 7.695, 13.824], [5.236, 2.248, 12.345], [4.399, 2.02, 8.068], [7.486, 9.611, 6.014], [4.124, 2.061, 9.673], [3.829, 1.439, 12.625], [3.37, 0.692, 10.109], [5.756, 7.375, 11.286], [7.993, 0.663, 5.872], [10.472, 0.589, 6.257], [8.596, 8.468, 5.6], [5.676, 8.987, 11.286], [7.47, 5.769, 9.846], [9.773, 7.464, 6.155], [3.448, 8.718, 5.111], [9.188, 4.302, 8.285], [3.281, 0.262, 11.672], [3.411, 1.947, 6.77], [8.804, 4.841, 9.786], [0.634, 7.739, 5.266], [8.371, 9.858, 11.015], [2.069, 1.305, 7.428], [1.082, 6.865, 12.449], [10.038, 5.608, 10.518], [9.538, 6.27, 14.495], [0.266, 0.906, 11.742], [8.478, 3.365, 10.395], [2.666, 6.396, 6.063], [0.243, 10.16, 8.653], [8.826, 8.794, 9.865], [3.123, 3.308, 9.98], [9.734, 10.089, 11.914], [9.349, 5.873, 6.083], [5.76, 9.7, 9.813], [0.878, 6.503, 10.903], [0.79, 7.891, 10.04], [8.902, 1.745, 8.151], [5.394, 2.226, 10.695], [9.834, 4.478, 6.796], [4.879, 5.257, 10.14], [7.073, 1.049, 14.521], [10.48, 1.717, 10.389], [1.863, 9.152, 6.951], [10.144, 7.732, 7.732], [6.03, 9.548, 5.241], [9.42, 3.087, 5.991], [0.948, 4.583, 6.945], [9.185, 1.55, 6.551], [3.348, 5.159, 8.129], [5.984, 6.414, 9.996], [7.209, 9.273, 7.577], [2.166, 7.961, 5.837], [6.436, 1.416, 13.05], [10.25, 8.645, 9.072], [1.487, 3.372, 14.827], [1.078, 0.036, 7.313], [4.611, 9.432, 7.42], [5.838, 8.989, 8.375], [5.655, 7.423, 8.763], [3.611, 0.527, 19.076], [1.796, 8.996, 14.361], [2.266, 4.057, 23.586], [6.108, 2.319, 17.921], [6.244, 9.643, 18.108], [4.704, 0.548, 23.636], [2.504, 9.363, 19.567], [8.719, 3.736, 19.406], [2.301, 2.311, 21.63], [1.385, 5.562, 18.011], [2.264, 0.557, 23.583], [7.517, 7.552, 23.587], [1.144, 0.53, 19.955], [6.142, 4.051, 22.113], [0.894, 4.054, 22.111], [8.81, 5.8, 23.211], [1.028, 3.855, 20.034], [7.307, 2.26, 19.524], [6.591, 7.879, 16.233], [2.086, 2.132, 16.167], [4.164, 5.987, 17.948], [4.707, 4.05, 23.637], [6.142, 0.55, 22.114], [9.955, 0.553, 23.639], [6.355, 0.591, 20.141], [2.303, 9.302, 21.629], [8.56, 0.863, 18.905], [9.958, 4.052, 23.636], [8.03, 2.319, 14.912], [1.295, 7.58, 19.878], [10.273, 2.305, 21.821], [3.554, 4.071, 19.58], [9.353, 8.888, 18.769], [8.808, 9.3, 23.212], [10.278, 9.305, 21.823], [5.025, 2.3, 21.823], [7.647, 9.534, 19.497], [10.794, 1.107, 15.733], [7.552, 5.803, 21.628], [10.276, 5.803, 21.818], [3.865, 7.876, 19.474], [5.442, 7.626, 17.933], [6.712, 7.513, 19.688], [10.403, 4.204, 18.361], [8.807, 2.302, 23.214], [5.027, 9.299, 21.821], [7.553, 9.297, 21.63], [7.517, 4.054, 23.584], [2.266, 7.551, 23.58], [4.942, 4.096, 18.033], [2.303, 5.799, 21.624], [7.688, 5.592, 19.502], [2.319, 7.369, 16.161], [5.027, 5.8, 21.821], [0.891, 0.556, 22.113], [9.588, 3.761, 16.548], [1.033, 2.326, 17.946], [6.221, 4.096, 19.948], [4.908, 0.584, 17.282], [2.442, 2.3, 19.472], [9.958, 7.55, 23.633], [1.527, 9.354, 17.715], [0.894, 7.551, 22.108], [6.145, 7.549, 22.114], [3.558, 5.799, 23.209], [3.557, 2.302, 23.212], [4.707, 7.549, 23.637], [2.704, 6.019, 19.434], [3.558, 9.299, 23.211], [7.55, 2.3, 21.631], [7.514, 0.551, 23.584], [10.023, 3.026, 14.678], [8.056, 8.358, 15.396], [1.976, 7.08, 14.15], [9.401, 6.004, 18.665], [4.918, 5.017, 14.242], [3.565, 6.28, 13.971], [4.259, 9.467, 11.935], [0.583, 6.182, 14.951], [1.682, 0.133, 11.932], [5.037, 3.716, 12.933], [6.489, 5.721, 14.245], [2.605, 9.097, 16.162], [9.624, 9.065, 16.183], [10.285, 0.268, 17.86], [5.165, 4.205, 15.897], [6.662, 5.484, 17.786], [10.301, 9.982, 14.236], [3.19, 0.519, 15.951], [7.455, 4.602, 15.85], [3.567, 2.593, 17.523], [10.62, 7.433, 17.577], [5.913, 0.804, 15.604], [9.138, 4.772, 13.997]]}, "notes_on_the_results": {"known_limit": "Where our DFT code holds a lanthanide's 4f shell in the core, it uses pslibrary's PAW files with an added f projector. That projector was set by agreement with VASP, so a repeat in VASP isn't wholly independent. "}, "run_times": ["melt and quench of 2 cells with the learned potential PET-MAD, 64 runs (166 atoms): 2,446 to 5,198 s each on 4 vCPUs (AMD EPYC, Intel Xeon).", "r²SCAN relaxation in our DFT code, 127 runs (166 atoms): 114 to 1,018 s each on 16 vCPUs (AMD EPYC, Intel Xeon).", "HSE06 single point in our DFT code, 4 runs (166 atoms): 541 to 1,932 s each on 16 vCPUs (AMD EPYC, Intel Xeon)."]}